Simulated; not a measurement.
{"formula": "Co2Ni5Rh4", "space_group": "C2/m", "property": "electric field gradients and quadrupole couplings", "method": {"name": "r²SCAN", "program": "our DFT code", "known_error": "In our tests on 74 crystals, none a known magnet or with a U, 83 quadrupole couplings lay typically 10% from the measured ones, but small ones can be far off, and in four salts with nearly degenerate d orbitals Fe's Mössbauer splittings were mostly 1.6 to 3 times too large."}, "notes": ["The gradients are for atoms at rest. Vzz is the tensor's principal value of largest size. A coupling is the size of eQVzz/h, for the isotope's tabulated quadrupole moment Q (Stone, IAEA, INDC(NDS)-0833, 2021). A site's number counts its element's sites in the structure's order.", "The gradients are those of the magnetic state, whose order, uneven filling of the orbitals or slight distortion can give a site a gradient or an asymmetry that the structure's symmetry forbids. Where it makes a site's atoms differ, the largest is given. An NQR line leaves out the hyperfine field of that order, which would split it.", "The remaining notes are on the crystal's structure and ground state.", "r²SCAN puts the magnetic metals Cr, Fe and Co too low in energy beside many of their compounds, so one that has been made can seem unstable, most of all where that element is among its competing phases.", "r²SCAN can give a metal moments that are too large, or that the real one lacks, and can choose the wrong order."], "caution": "Some of these results are doubtful; see the notes after them.", "structure": {"cell": {"a": 16.834, "b": 2.598, "c": 6.283, "beta": 106.08}, "sites": [["Co", "4i", 0.2731, 0, 0.1801], ["Ni", "2a", 0, 0, 0], ["Ni", "4i", 0.0936, 0, 0.734], ["Ni", "4i", 0.1847, 0, 0.4699], ["Rh", "4i", 0.3591, 0, 0.9044], ["Rh", "4i", 0.4529, 0, 0.6329]], "relaxed_in": "r²SCAN", "starting_structure": "a calculated one from the Alexandria database"}, "values": {"sites": {"Co": {"Vzz_1e21_V_per_m2": 2.0, "asymmetry": 0.42, "Vzz_axis": "at 36° to its shortest bond (to Ni)", "isotope": "59Co", "quadrupole_coupling_size_MHz": 20.3, "highest_NQR_line_MHz": 4.27}, "Ni1": {"Vzz_1e21_V_per_m2": -3.09, "asymmetry": 0.33, "isotope": "61Ni", "quadrupole_coupling_size_MHz": 12.1, "highest_NQR_line_MHz": 6.17}, "Ni2": {"Vzz_1e21_V_per_m2": -2.5, "asymmetry": 0.05, "isotope": "61Ni", "quadrupole_coupling_size_MHz": 9.77, "highest_NQR_line_MHz": 4.89}, "Ni3": {"Vzz_1e21_V_per_m2": -1.09, "asymmetry": 0.53, "isotope": "61Ni", "quadrupole_coupling_size_MHz": 4.25, "highest_NQR_line_MHz": 2.22}, "Rh1": {"Vzz_1e21_V_per_m2": 1.02, "asymmetry": 0.13}, "Rh2": {"Vzz_1e21_V_per_m2": -1.67, "asymmetry": 0.15}}}, "ground_state": {"method": "r²SCAN", "program": "our DFT code", "energy_above_hull_meV_per_atom": 38, "magnetic_order": "ferromagnetic"}, "notes_on_the_results": {"notes": ["By Löwdin's projections, Co's d orbitals hold 7.67 electrons, and dxy + dx²−y² − (dxz + dyz)/2 − dz² is +0.05, with z along the axis of Vzz. These counts move charge from anions to cations, so they compare only between sites with like neighbours, and to about 0.03 electron. A positive imbalance makes Vzz more positive, but uneven p orbitals, which aren't counted, often outweigh it.", "The gradient at Ni1, Ni2 and Ni3 is less sure than the known error says. In our repeats of gradients over 0.3 × 10²¹ V/m² that passed our other checks, our DFT code's and VASP's sizes differed by over a quarter at 17 of 48 sites of Ni and 12 of 44 of Ir, against 4% of all others.", "At Ni1, Ni2, Ni3, Rh1 and Rh2, a coarser mesh of k-points may change the gradient by up to a quarter, or by 0.04 × 10²¹ V/m² where it is small.", "The remaining notes are on the crystal's structure and ground state.", "The ground state leaves out spin–orbit coupling, which is strong on Rh, and can change or remove the moments, and with them the order and any gap."]}, "run_times": {"this_property": ["Our DFT code, r²SCAN single point with electric field gradients, 2 runs (11 atoms, spin-polarised): 2.0 min (784 k-points) and 4.8 min (1,620 k-points) on 16 vCPUs (Intel Xeon).", "Our DFT code, r²SCAN single point (11 atoms, 784 k-points, spin-polarised): 2.1 min on 16 vCPUs (Intel Xeon).", "Together these used 2.4 vCPU-hours."]}}